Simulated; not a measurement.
{"formula": "Cr3CoN", "space_group": "Cmcm", "property": "orbital make-up of the electronic states", "method": {"name": "r²SCAN, with Löwdin's projections of the states", "program": "our DFT code", "known_error": "In our tests on 61 crystals, our DFT code and VASP agreed within 0.05 eV on a centre and 1 point on a share nine times in ten, but another choice of orbitals often changes a share by 10 to 60% of itself, and typically moves a centre by 0.1 eV, or by 0.3 for an early metal's d and 0.7 for a metal's p."}, "notes": ["Our DFT code projects the states on free atoms' orbitals, made orthogonal by Löwdin's method, and our own script averages over energy, so counts and shares are approximate.", "A shell's centre is the mean energy of the middle 80% of its filled states, over all its element's atoms, and its marks are the means around their 10% and 90% points. Its count includes its share of the bonds, so a formally empty shell has one too.", "What a shell has below the lowest energy that is counted, as in the 2s bands of N, O and F, is left out, so its count can be short.", "Energies are from the Fermi level, and states are counted down to −12 eV. A shell may have gaps between its marks, so its centre is a mean and needn't be a level. Weight in a distant band can pull a mark far out, and the centre too.", "Densities of states are of both spins, and are converged to about 5%, except beside narrow peaks and in dips. Those at the Fermi level are averaged over about 0.1 eV, so beside a steep edge they take in its tail.", "The rest of the states lies in shells that aren't named, such as most elements' outer s, or in no orbital, as between the atoms. Most metals' empty p shells aren't projected on, so their neighbours' counts and shares take in part of that weight.", "The remaining notes are on the crystal's structure and ground state.", "r²SCAN can give a metal moments that are too large, or that the real one lacks, and can choose the wrong order.", "r²SCAN puts the magnetic metals Cr, Fe and Co too low in energy beside many of their compounds, so this crystal's energy above the hull may be too high."], "caution": "The crystal's structure or ground state is in some doubt; see the notes after the results.", "structure": {"cell": {"a": 2.724, "b": 10.288, "c": 7.872}, "sites": [["Cr", "4c", 0, 0.0292, 0.25], ["Cr", "8f", 0, 0.361, 0.0343], ["Co", "4c", 0, 0.7482, 0.25], ["N", "4a", 0, 0, 0]], "relaxed_in": "r²SCAN", "starting_structure": "a calculated one from the Alexandria database"}, "values": {"filled_shells": {"Cr 3d": {"electrons_per_atom": 4.9, "centre_eV": -2.27, "lower_mark_eV": -5.3, "upper_mark_eV": -0.5}, "Co 3d": {"electrons_per_atom": 7.8, "centre_eV": -2.24, "lower_mark_eV": -3.7, "upper_mark_eV": -0.7}, "N 2p": {"electrons_per_atom": 4.2, "centre_eV": -5.83, "lower_mark_eV": -7.3, "upper_mark_eV": -2.5}}, "states_at_the_fermi_level_per_eV_per_atom": 0.68, "mean_states_per_eV_per_atom_in_ranges_from_the_fermi_level": {"−1.5 to 0 eV": 1.06, "−0.3 to 0 eV": 0.76, "0 to 0.3 eV": 0.65, "0 to 1.5 eV": 0.73}, "shares_at_the_fermi_level_percent": {"Cr 3d": 68, "Co 3d": 17, "N 2p": 5, "the rest": 9}, "states_at_the_fermi_level_per_eV_per_atom_of_its_element": {"Cr 3d": 0.78, "Co 3d": 0.59, "N 2p": 0.17}}, "ground_state": {"method": "r²SCAN", "program": "our DFT code", "energy_above_hull_meV_per_atom": 238, "magnetic_order": "antiferromagnetic"}, "notes_on_the_results": {"notes": ["Within 1.5 eV of the Fermi level the density of states, per eV and atom and averaged over about 0.1 eV, is highest (1.33) at the lower end of that range. Within 1.5 eV of the Fermi level it is lowest (0.63) at +0.35 eV.", "The remaining notes are on the crystal's structure and ground state.", "Another structure of this formula, one built by analogy with a form of Cr₃IrN, in space group P-4m2, lies 20 meV per atom below the crystal.", "In its magnetic order, a distortion strains the crystal by up to 0.6% and shifts atoms by up to 0.05 Å, which is averaged out in the structure that is given."]}, "run_times": {"this_property": ["Our DFT code, r²SCAN single point with density of states (20 atoms, 245 k-points, 1,521-point k-mesh for the density of states, spin-polarised): 2.9 min on 16 vCPUs (Intel Xeon)."]}}